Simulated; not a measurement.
{"formula": "Sr3Ga3TaSi2O14", "space_group": "P321", "property": "the electronic and static permittivities, Born charges and optical vibrations at Γ", "method": {"name": "the dielectric response, starting from the crystal as relaxed in r²SCAN", "program": "our DFT code", "run_in": "r²SCAN", "as_run": ["Our DFT code calculated the response to a field and the vibrations at Γ by perturbation theory in r²SCAN, for the relaxed crystal."], "by_quantity": ["birefringence: r²SCAN, of the electrons alone, at long wavelengths; in size", "refractive index: r²SCAN, of the electrons alone, at long wavelengths"], "in_general": "Perturbation theory gives the electronic permittivity and, except in most magnets, the Born charges. Where it can't take the ground state's functional, another stands in. Harmonic vibrations give the ions' part. Against measurements, r²SCAN's electronic permittivity was typically 5% off (HSE06's 2%), at worst 31% high or 66% low, and the top frequency 3%. Across 120 crystals, r²SCAN's static permittivity was typically 4% off below 20, and 21% above. Our DFT code gives the electrons' response and force constants. A repeat uses VASP. Our own scripts take slopes where runs give only forces or Berry phases, impose symmetry and sum rules, find the modes, and apply Gonze and Lee's formulas."}, "notes": ["Our DFT code calculated the response to a field and the vibrations at Γ by perturbation theory in r²SCAN, for the relaxed crystal."], "values": {"electronic_permittivity": 3.23, "static_permittivity": 13.5, "refractive_index": 1.796, "birefringence": 0.059, "lowest_optical_vibration_at_Γ_in_cm⁻¹": 63, "highest_vibration_at_Γ_without_the_longitudinal_shift_in_cm⁻¹": 999, "highest_vibration_at_Γ_with_the_longitudinal_shift_in_cm⁻¹": 1034}, "structure": {"cell": {"a": 8.306, "c": 5.079}, "sites": [["Sr", "3e", 0.4282, 0, 0], ["Ga", "3f", 0.7457, 0, 0.5], ["Ta", "1a", 0, 0, 0], ["Si", "2d", "1/3", "2/3", 0.5357], ["O", "2d", "1/3", "2/3", 0.2214], ["O", "6g", 0.0949, 0.2218, 0.2311], ["O", "6g", 0.167, 0.6927, 0.6692]], "relaxed_in": "r²SCAN", "starting_structure": "a measured one from the Crystallography Open Database"}, "notes_on_the_results": {"notes": ["Electronic permittivity ε∞, with the ions held: 3.15 in the plane of a and b and 3.37 along c, with a mean of 3.23. Well below the gap and above the vibrations, the mean gives a refractive index of 1.796, and the birefringence is 0.059, with the higher index for a field along c.", "Born charges in e, as means over directions, with their range over an element's sites: Sr +2.52, Ga +2.97, Ta +5.94, Si +3.11, O −2.20 to −1.82.", "Static permittivity, with the ions free and the cell held: 11.5 in the plane of a and b and 17.7 along c, with a mean of 13.5. Of the 10.3 that the ions add to the mean, 2.15 comes from the vibration at 63 cm⁻¹ (kinetic energy 70% O and 20% Sr) and 2.10 from that at 183 cm⁻¹ (56% O, 24% Ga and 14% Sr). The polar vibrations' mean frequency, weighted by what each adds and taken over inverse squares, is 111 cm⁻¹.", "Optical vibrations at Γ, without the longitudinal shift, run from 63 to 999 cm⁻¹, and number 66. The lowest one's kinetic energy is 70% O and 20% Sr, and the highest one's 57% O and 43% Si. With the field that a long polar wave brings, the highest frequency in any direction is 1034 cm⁻¹."]}, "run_times": {"this_calculation": ["Our DFT code, r²SCAN DFPT Γ-point phonons, permittivity and Born charges with their ground state (23 atoms, 36 k-points, further k-points of its own for the field's response): 43 s on 16 vCPUs (AMD EPYC)."]}}